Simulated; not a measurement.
{"material": "Cr₃Ir on 6H-SiC(0001)", "family": "contacts to silicon carbide", "design": {"semiconductor": "6H-SiC", "face": "(0001)", "contact": "Cr3Ir"}, "method": "Our DFT code. The contact is strained by up to 7% to fit the semiconductor's face, in up to eight orientations. For each, the learned potential PET-MAD searches where the two crystals end and how their outer atoms lie. Cells are ranked by its interface energy plus its energy for straining 1 nm of the contact. The lowest four, of those within 0.4 J/m² of the lowest, are relaxed in r²SCAN with PAW at 480 eV. Each alternates semiconductor and contact, with no vacuum and two interfaces, which are searched separately. Unless the face is polar, its barrier is the mean of the two. The electrostatic potential in the semiconductor's middle places the bulk's HSE06 band edges against r²SCAN's Fermi level, and the result is the mean over the cells. A cell's k-mesh is shifted to leave out the zone's centre and its other high-symmetry points, so that r²SCAN's narrow gap holds the Fermi level back less. VASP supplied the edges' small steps from the k-mesh to the true extrema, and the valence edge's rise by spin–orbit coupling.", "check_against_measurements": {"summary": "This method failed its comparison with measurements on such contacts. Against 8 published barriers of cleanly laid or reacted contacts on bare 6H-SiC, it was 0.39 eV off (root mean square), and 0.18 eV too high on average. Seven more, on oxygen-covered 3C-SiC, were 0.71 eV too low. Over all 15, the difference between two contacts was 0.51 eV off, which is worse than the 0.41 eV of predicting none, and had the right sign in only 12 of 23 pairs that differ by 0.2 eV or more. Most compounds, and interface energies, are unchecked. The calculated gaps are 0.11 to 0.14 eV under the measured ones in Hara's thesis (Kyoto University). So these values are this method's, and aren't known to be a real contact's.", "properties": {}}, "no_result": "1 of its 1 cells gave no result, as their electrons didn't reach self-consistency, their distances or energies were impossible, or their runs were lost.", "run_times": ["structure search with the learned potential PET-MAD (101 atoms): 750 s on 16 vCPUs (AMD EPYC)."]}